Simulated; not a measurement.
{"formula": "PbAl(OH)2F3", "space_group": "P-1", "property": "relaxed structure and formation energy", "method": {"name": "r²SCAN+rVV10", "program": "dft", "known_error": "On layered crystals in our tests, it missed measured formation enthalpies by 0.08 eV per atom and volumes by 1.9% on average; but in 131 F-rich crystals, r²SCAN+rVV10, mostly without a U, made every volume smaller than the measured one, by 6% on average. Its competing phases and elements may have used any of our builds. Put on one zero, their energies agreed within 0.13 meV per atom in nine of ten, but about one magnetic run in fifty ended in another state."}, "notes": ["The values with spin–orbit coupling rest on a further run, with no atom moved. All the others leave it out. In our tests on four compounds of Pb, formation energies lay 0.12 eV per atom below measured enthalpies on average without the coupling, and 0.03 below with it.", "The hull is built from a list of measured and predicted phases of these elements, in the same method. Most of those were relaxed by a learned potential and then loosely by DFT, which in a few left the potential's cell as it was.", "Without spin–orbit coupling, which lowers free atoms of Tl, Pb, Bi and Po, the cohesive energy is too high.", "The formation energy leaves out zero-point energy, which matters with so much hydrogen.", "A label such as O1 counts that element's sites, in the structure's order.", "Our list of phases has no other structure of this formula, so none was compared.", "The gap in r²SCAN+rVV10 is typically 20 to 30% too narrow, by our tests.", "With spin–orbit coupling a gap in r²SCAN+rVV10 is usually too narrow, so it needn't be nearer the real one than the gap without."], "values": {"formation_energy_eV_per_atom": -2.466, "energy_above_hull_meV_per_atom": 0, "cohesive_energy_eV_per_atom": 4.67, "band_gap_eV": 5.02, "gap_is_direct": false, "least_direct_gap_eV": 5.24, "density_g_per_cm3": 5.58, "volume_Å3_per_atom": 10.76, "magnetic_order": "none", "formation_energy_with_spin_orbit_eV_per_atom": -2.426, "band_gap_with_spin_orbit_eV": 4.58, "least_direct_gap_with_spin_orbit_eV": 4.79, "dimensions_of_bonding": 2, "is_polar": false, "nearest_neighbours_Å": {"O–H": 0.98, "H–F": 1.67, "Al–F": 1.8, "Pb–O": 2.41}, "neighbours": {"Pb": "3 O (1 at 2.41, 1 at 2.53 and 1 at 2.56 Å) and 4 F at 2.54 to 2.86 Å [1 more F at 2.95 Å]", "Al": "3 F (1 at 1.80, 1 at 1.81 and 1 at 1.82 Å) and 3 O (1 at 1.88, 1 at 1.90 and 1 at 1.92 Å) [AlF₃O₃ octahedron, angles 81 to 97°]", "O1": "1 H at 0.98 Å, 2 Al at 1.90 and 1.92 Å (Al–O–Al 99°) and 1 Pb at 2.56 Å", "O2": "1 H at 0.98 Å, 1 Al at 1.88 Å and 2 Pb at 2.41 and 2.53 Å", "H1 and H2": "1 O at 0.98 Å, facing 1 F at 1.67 Å (O–H···F 177 to 178°)", "F1": "1 Al at 1.80 Å and 2 Pb at 2.62 and 2.86 Å", "F2 and F3": "1 H at 1.67 Å (bonded to another atom), 1 Al at 1.81 to 1.82 Å and 1 Pb at 2.54 to 2.59 Å (Al–F–Pb 102 to 105°)"}, "shortest_distances_of_other_pairs_Å": {"Al–Al": 2.91, "Pb–Al": 3.4}, "lowest_mixture_of_other_formulas": [{"formula": "Al(OH)2F", "space_group": "P2_1/c", "share_of_atoms": 0.667, "formation_energy_eV_per_atom": -2.384, "structure_is_from": "our own calculations"}, {"formula": "PbF2", "space_group": "Pnma", "share_of_atoms": 0.333, "formation_energy_eV_per_atom": -2.591, "structure_is_from": "the Materials Project"}], "energy_above_that_mixture_meV_per_atom": -13}, "measured": ["Measured at an unlisted temperature: a = 5.057 Å, b = 6.270 Å, c = 6.821 Å, α = 104.46°, β = 90.68° and γ = 107.69° (Kampf and Foord, American Mineralogist 80, 179, 1995; COD 9001665). The relaxed volume is 2.5% smaller. In the measured cell, the relaxed fractional coordinates put every atom but H within 0.08 Å of its measured place, and every H within 0.19 Å. A measured place of H is often rough, above all where it was found with X-rays, which hardly see H and put it too near the atom that it is bonded to.", "Measured: density 5.47 g/cm³ (artroeite, single crystal, X-ray cell).", "Measured: volume 11.03 Å³/atom (diffraction)."], "structure": {"cell": {"a": 5.047, "b": 6.154, "c": 6.784, "alpha": 104.53, "beta": 90.45, "gamma": 107.56}, "sites": [["Pb", "2i", 0.2034, 0.3164, 0.1913], ["Al", "2i", 0.1622, 0.1884, 0.6726], ["O", "2i", 0.0975, 0.8573, 0.5501], ["O", "2i", 0.0996, 0.8962, 0.1417], ["H", "2i", 0.2668, 0.8116, 0.5286], ["H", "2i", 0.2735, 0.8576, 0.1434], ["F", "2i", 0.2016, 0.4966, 0.773], ["F", "2i", 0.4233, 0.2002, 0.8625], ["F", "2i", 0.4388, 0.259, 0.5071]], "relaxed_in": "r²SCAN+rVV10", "before_relaxation": {"source": "a measured one from the Crystallography Open Database", "space_group": "P-1", "cell": {"a": 5.057, "b": 6.27, "c": 6.821, "alpha": 104.46, "beta": 90.68, "gamma": 107.69}, "sites": [["Pb", "2i", 0.2035, 0.3097, 0.1914], ["Al", "2i", 0.1636, 0.189, 0.6727], ["O", "2i", 0.0981, 0.8629, 0.5514], ["O", "2i", 0.0988, 0.8981, 0.1432], ["H", "2i", 0.253, 0.807, 0.509], ["H", "2i", 0.255, 0.862, 0.122], ["F", "2i", 0.1887, 0.4863, 0.7692], ["F", "2i", 0.4249, 0.205, 0.8622], ["F", "2i", 0.4373, 0.2593, 0.5109]]}}, "notes_on_the_results": {"notes": ["DFT reaches this structure both by itself and after a learned potential has taken the relaxation's first steps. No distortion of lower symmetry was looked for, except any that an order of spins or orbitals brings, so the crystal may be unstable against one.", "Through its 3 O and 4 F, Pb shares edges with 1 Pb and 3 Al, and corners with 2 Pb and 2 Al. Through its 3 O and 3 F, Al shares edges with 3 Pb and 1 Al, and corners with 2 Pb.", "The strongest bonds, judged by their lengths, form layers, and the shortest contact between those is H–F at 1.67 Å. Between atoms other than H it is O–F at 2.65 Å.", "The formation energy is relative to fcc Pb, fcc Al, O₂ molecules, H₂ molecules and F₂ molecules.", "No moments survive from a start with parallel spins.", "The band gap is indirect, from the zone-boundary point k = (0.5, 0, −0.5) to the zone-boundary point k = (0.5, −0.5, 0). The least direct gap lies at the zone-boundary point k = (0.5, −0.5, 0). Here k is in the reciprocal axes of the conventional cell."]}, "run_times": {"relaxation_and_ground_state": ["r²SCAN+rVV10 single point, 2 runs (18 atoms, 60 k-points, spin-polarised): 9 to 14 s each on 16 vCPUs.", "r²SCAN+rVV10 single point (18 atoms, 36 k-points): 8 s on 4 vCPUs (AMD EPYC).", "r²SCAN+rVV10 relaxation, 4 runs (18 atoms): from 6 s (36 k-points, 6 steps) to 14 s (60 k-points, 8 steps) on 16 vCPUs (AMD EPYC), summing to 40 s.", "r²SCAN+rVV10 single point with band energies, 3 runs (18 atoms, 60 k-points): from 6 s to 11 s (both of those: bands at 30 k-points) on 16 vCPUs, summing to 25 s.", "r²SCAN+rVV10+SOC single point with band energies, 2 runs (18 atoms, 36 k-points): 10 s (bands at 13 k-points) and 11 s (with a search for the band edges over many further k-points) on 16 vCPUs (AMD EPYC).", "Together these used 30 vCPU-minutes."]}}